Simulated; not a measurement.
{"formula": "MgGeO3", "space_group": "C2/c", "property": "effective masses", "method": {"name": "r²SCAN without spin–orbit coupling or phonons, as the bare bands' conductivity masses, averaged over each edge's carriers at 300 K", "program": "The DFT code and BoltzTraP2 26.3.1", "known_error": "In our tests against HSE06 with spin–orbit coupling, r²SCAN's mean masses were 8% off for the electrons of 12 semiconductors and 13% off for the holes of nine, which were mostly too light."}, "notes": ["A carrier's mass is the harmonic mean over directions.", "The distance to the next band is the least at one k-point, among the states within 0.1 eV of the edge.", "Coordinates of k are in the reciprocal axes of the conventional cell.", "The remaining notes are on the crystal's structure and ground state.", "The gap in r²SCAN is typically 20 to 30% too narrow, by our tests."], "values": {"electron_mass_mₑ": 0.39, "electron_masses_by_direction_mₑ": {"at 5° from c": 0.37, "at 5° from the normal to the bc plane": 0.39, "along b": 0.41}, "electron_density_of_states_mass_mₑ": 0.38, "effective_density_of_conduction_states_at_300_K_per_cm3": 5.9e+18, "conduction_bottom_at": "Γ", "distance_to_the_next_conduction_band_eV": 2.11, "hole_mass_mₑ": 2.2, "hole_masses_by_direction_mₑ": {"at 27° from a": 0.95, "along b": 5.5, "at 27° from the normal to the ab plane": 7.8}, "hole_density_of_states_mass_mₑ": 3.2, "effective_density_of_valence_states_at_300_K_per_cm3": 1.4e+20, "valence_top_at": "zone-boundary point k = (1, 0, 0)", "distance_to_the_next_valence_band_eV": 0.42}, "structure": {"cell": {"a": 9.603, "b": 8.932, "c": 5.162, "beta": 100.84}, "sites": [["Mg", "4e", 0, 0.0925, 0.25], ["Mg", "4e", 0, 0.7304, 0.25], ["Ge", "8f", 0.1997, 0.4052, 0.29], ["O", "8f", 0.116, 0.0904, 0.6309], ["O", "8f", 0.1172, 0.2566, 0.1182], ["O", "8f", 0.1389, 0.4302, 0.5982]], "relaxed_in": "r²SCAN", "starting_structure": "a measured one from the Crystallography Open Database"}, "ground_state": {"method": "r²SCAN", "program": "dft", "energy_above_hull_meV_per_atom": 0, "magnetic_order": "none"}, "run_times": {"this_property": ["r²SCAN single point with band energies, 5 runs (20 atoms, 48 k-points): from 10 s (bands at 78 k-points) to 26 s (bands at 298 k-points) on 16 vCPUs, summing to 81 s.", "BoltzTraP2, band interpolation and Boltzmann transport (20 atoms, 3 bands, 595 irreducible k-points): 9 s on 4 vCPUs (AMD EPYC).", "Together these used 22 vCPU-minutes."]}}